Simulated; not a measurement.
{"molecule": "TiH2", "what": "How titanium dihydride ionises, takes up an electron and breaks into ions, in the gas", "formula": "H2Ti", "about": "Each species is calculated as one molecule in vacuum, in its lowest form found. Molecules are chosen to fill series, and some have never been made.", "series": ["The ions of MH2, in the gas", "The ions of TiHX, in the gas", "The ions of TiX2, in the gas", "The ions of TiCp₂₋ₙHₙ, in the gas", "The ions of TiHₙ, in the gas", "The ions of TiH2Fₙ, in the gas", "The ions of TiH₂₋ₙFₙ, in the gas", "The ions of TiH2Clₙ, in the gas", "The ions of TiH₂₋ₙClₙ, in the gas", "Ions by the loss of H from MH2, in the gas", "Ions by the loss of H from TiHX, in the gas", "Ions by the loss of X from TiHX, in the gas", "Ions by the loss of X from TiX2, in the gas", "Ions by the loss of H from TiHₙ, in the gas", "Ions by the loss of H from TiH2Fₙ, in the gas", "Ions by the loss of H from TiH2Clₙ, in the gas"], "method": {"program": "PySCF 2.15.1, with density fitting. Our own code converges most of its orbitals, by direct minimisation, moves the atoms, and does some of its sums in a faster order.", "structures": "Relaxed in ωB97X-D3(BJ) and def2-TZVP (def2-SVP on C and H past 12 atoms), with core potentials beyond Kr, and with diffuse s and p functions for an anion. Differences of its forces gave the harmonic vibrations. Hirshfeld's charges and spins rest on spherical, spin-restricted Hartree–Fock atoms in their ground configurations, with fractional fillings.", "search": "A neutral's shapes, conformers and spins were searched with the learned potential OrbMol-v2, and then with DFT. Each ion was relaxed in its likely spins, first in def2-SVP, from the neutral's structure, from forms that the potential proposed and, with up to 8 atoms, from stretched and bent ones. It's the lowest form that any start reached, even if its bonds changed. Other isomers weren't searched for, and may lie lower.", "energies": "Differences of single points on those structures, with all electrons and scalar relativity (X2C), in x2c-TZVPPall with diffuse s, p and d functions (on H, x2c-TZVPall with a diffuse s). Each electronic state is the lowest found in ωB97X-D3(BJ), and the other methods start from it. Open shells are unrestricted, and so is a singlet where that was found to lower it. The main method is ωB97M-V, whose VV10 term is added after convergence, and B2GP-PLYP is a double hybrid. Each species has the spin that is lowest in ωB97M-V, unless all three other functionals put another lower. PBE0, and r²SCAN more so, tend to spread a hole or an extra electron too widely, which makes such ions too stable. An anion counts only if it holds its electron, in ωB97M-V and at its own structure, since the energy of one that doesn't depends on the basis.", "CCSD(T)": "On BHandHLYP's determinant of the same state, in x2c-QZVPPall with diffuse s to f functions (on H, x2c-TZVPPall with diffuse s and p). The empty orbitals are cut to the natural ones with fillings over about 10⁻⁴, and MP2 adds the rest. The valence is correlated, with the outer core of groups 1 to 12 and the filled d shell of groups 13 and 14. It isn't extrapolated to a complete basis.", "shared_terms": "Every method's value includes the same spin–orbit shift, from two-component X2C with Boettger's screening, in a split-valence basis, with 30% exact and 70% non-collinear Slater exchange, whose spin part is scaled where a transition metal's spin would otherwise change. In tests that scaling itself lowered a state by up to 0.14 eV (2% of an ionisation energy), and which states had it isn't recorded. The shift can also miss much of a degenerate level's lowering, which matters most in small radicals of heavy metals. Adiabatic values and thresholds are for 0 K, with the same unscaled zero-point energies. Vertical ones have none. An affinity is positive where the anion lies below the neutral.", "neutrals_whose_search_was_refined_in_PBE0-D3(BJ)_in_dft": ["TiH2", "TiH"]}, "checks_against_measurements": ["On 24 measured vertical ionisation energies of transition metals' compounds (d⁰ and d¹⁰ halides and oxides, metallocenes and two carbonyls), ωB97M-V is off by a mean of 0.22 eV (2.3%), which passes the limit of 5% that was set beforehand, as do its trends. It had no case like this one, so this counts as unchecked.", "On 23 measured adiabatic ionisation energies of transition metals' compounds (small oxides, carbonyls, Cp compounds and three monofluorides), ωB97M-V is off by a mean of 0.22 eV (2.9%), which passes the limit of 5% that was set beforehand, as do its trends. It had no case like this one, so this counts as unchecked.", "On 36 measured adiabatic electron affinities of transition metals' compounds (mostly oxides and carbonyls, with only two halides), ωB97M-V is off by a mean of 0.20 eV (9.8%), which passes the limit of 12% that was set beforehand, as do its trends. Its mean signed error is -5.6%, and its largest is 0.82 eV. Its differences between related molecules are 32% off, and 71 of the 72 that are clearly not zero have the right sign. The other methods' mean errors are PBE0-D3(BJ) 9.5% on 36, r²SCAN-D4 10.7% on 36, B2GP-PLYP-D3(BJ) 18.5% on 36, CCSD(T) 4.9% on 30.", "On 14 measured vertical detachment energies (two thirds of them of metal halides' closed-shell anions), ωB97M-V is off by a mean of 0.13 eV (2.7%), but that is too few to judge. It gave no value for 1 more. Its mean signed error is -2.0%, and its largest is 0.22 eV. Its differences between related molecules are 17% off, and 5 of the 5 that are clearly not zero have the right sign. The other methods' mean errors are PBE0-D3(BJ) 11.1% on 14, r²SCAN-D4 15.0% on 14, B2GP-PLYP-D3(BJ) 5.4% on 14, CCSD(T) 1.2% on 14.", "On 16 measured thresholds of dissociative ionisation (of halomethanes, three hydrides and three carbonyls), ωB97M-V is off by a mean of 0.25 eV (2.1%), which passes the limit of 3% that was set beforehand, as do its trends. It had no case like this one, so this counts as unchecked.", "Vertical affinities and the other thresholds have no check of their own."], "check_of_the_search": "120 of these molecules, of up to 25 atoms, were drawn at random and calculated again from other starts, with twice the search. Of 63 main-group ones, 59 kept their ionisation energies and adiabatic affinity within 0.05 eV (about 0.5% of an ionisation energy), and in 1 a value changed by over 0.2 eV or only one search found the ion. Of 57 with a transition metal, 54 kept their ionisation energies and adiabatic affinity within 0.05 eV (about 0.5% of an ionisation energy), and in none a value changed by over 0.2 eV or only one search found the ion.", "check_in_a_second_code": "Psi4 1.11 repeated ωB97M-V's single points for 56 small molecules drawn at random, from its own first guess and with no search for the electronic state. Of 99 adiabatic ionisation energies and affinities, 88 agree within 0.02 eV (about 0.2% of an ionisation energy, or 1% of an affinity), and 9 differ by over 0.1 eV. In 8 of those Psi4's total energies are the higher, as they would be if it stopped in a higher state. The median difference is 0.3 meV. ", "doubts": ["Some of these results are doubtful; see the notes after them."], "ionisation": {"vertical_ionisation_energy": {"eV": {"ωB97M-V": 7.67, "PBE0-D3(BJ)": 7.71, "r²SCAN-D4": 7.73, "B2GP-PLYP-D3(BJ)": 7.75, "CCSD(T)": 7.68}, "agreement": "They agree on its sign, and span 0.08 eV (1% of ωB97M-V's).", "of_which_eV": {"spin–orbit": 0.0}}, "adiabatic_ionisation_energy": {"the_ion_is": "rearranged", "eV": {"ωB97M-V": 6.9, "PBE0-D3(BJ)": 6.86, "r²SCAN-D4": 6.9, "B2GP-PLYP-D3(BJ)": 6.82, "CCSD(T)": 7.11}, "agreement": "They agree on its sign, and span 0.29 eV (4% of ωB97M-V's).", "of_which_eV": {"zero-point": 0.16, "spin–orbit": 0.0}}, "the_ion's_relaxation_from_the_neutral's_structure_in_ωB97M-V_eV": -0.93, "the_orbital_that_is_emptied_in_ωB97M-V": {"percent_on": {"Ti 3d": 57, "Ti 4s": 36, "beyond the free atoms' filled and partly filled shells": 4}, "rms_radius_Å": 1.4, "without_that_electron_it_is_a": "doublet"}, "notes": ["TiH2⁺ has 1 new H–H contact at a bonding distance (0.77 Å).", "A spectrum is unlikely to show the adiabatic value, since that form is so unlike the neutral, and a barrier may lie between them.", "In the search's def2-SVP, the lowest form with the neutral's bonds is a doublet 0.9 eV higher, which may not be a minimum."]}, "attachment": {"vertical_electron_affinity": {"eV": {"ωB97M-V": 0.44, "PBE0-D3(BJ)": 0.47, "r²SCAN-D4": 0.49, "B2GP-PLYP-D3(BJ)": 0.38, "CCSD(T)": 0.55}, "agreement": "They agree on its sign, and span 0.17 eV (39% of ωB97M-V's).", "of_which_eV": {"spin–orbit": 0.0}}, "adiabatic_electron_affinity": {"eV": {"ωB97M-V": 0.54, "PBE0-D3(BJ)": 0.66, "r²SCAN-D4": 0.68, "B2GP-PLYP-D3(BJ)": 0.51, "CCSD(T)": 0.59}, "agreement": "They agree on its sign, and span 0.17 eV (31% of ωB97M-V's).", "of_which_eV": {"zero-point": 0.04, "spin–orbit": 0.0}}, "anion's_vertical_detachment_energy": {"eV": {"ωB97M-V": 0.63, "PBE0-D3(BJ)": 0.74, "r²SCAN-D4": 0.76, "B2GP-PLYP-D3(BJ)": 0.61, "CCSD(T)": 0.7}, "agreement": "They agree on its sign, and span 0.15 eV (24% of ωB97M-V's).", "of_which_eV": {"spin–orbit": 0.0}}, "the_ion's_relaxation_from_the_neutral's_structure_in_ωB97M-V_eV": -0.06, "the_extra_electron's_orbital_in_the_relaxed_anion_in_ωB97M-V": {"percent_on": {"Ti 3d": 97}, "rms_radius_Å": 1.1, "without_that_electron_it_is_a": "triplet"}}, "breaking": {"a_threshold_is": "The least energy that an electron has to bring, for two parts at rest in their lowest forms. An ion can appear later than that, since no barrier or rate of breaking is calculated, and attachment happens only at the molecule's resonances, which aren't calculated either. A negative threshold means that the step gives out energy. To break a bond into neutrals or an ion pair, an electron usually has to excite the molecule first, which can take several eV more than the energy given. Only the breaks that are listed were calculated, and another, such as one within a ligand or the loss of H2 or HX, may need less.", "breaks": [{"parts": [{"species": "TiH", "name": "titanium monohydride", "spins": {"TiH": "quartet", "TiH⁺": "triplet", "TiH⁻": "triplet"}, "in_ωB97M-V_eV": {"adiabatic ionisation energy": 6.5, "adiabatic electron affinity": 0.67}}, {"species": "H", "name": "hydrogen atom", "spins": {"H": "doublet", "H⁺": "singlet", "H⁻": "singlet"}, "in_ωB97M-V_eV": {"adiabatic ionisation energy": 13.45, "adiabatic electron affinity": 0.76}}], "thresholds": [{"bond dissociation energy at 0 K": "TiH2 → TiH + H", "eV": {"ωB97M-V": 2.75, "PBE0-D3(BJ)": 2.54, "r²SCAN-D4": 2.59, "B2GP-PLYP-D3(BJ)": 2.65, "CCSD(T)": 2.79}, "agreement": "They agree on its sign, and span 0.25 eV (9% of ωB97M-V's).", "of_which_eV": {"zero-point": -0.14, "spin–orbit": 0.0}}, {"dissociative ionisation": "e⁻ + TiH2 → TiH⁺ + H + 2 e⁻", "eV": {"ωB97M-V": 9.25, "PBE0-D3(BJ)": 9.24, "r²SCAN-D4": 9.44, "B2GP-PLYP-D3(BJ)": 9.18, "CCSD(T)": 9.35}, "agreement": "They agree on its sign, and span 0.26 eV (3% of ωB97M-V's).", "of_which_eV": {"zero-point": -0.12, "spin–orbit": 0.0}, "dissociation_energy_of_TiH2⁺_into_these_in_ωB97M-V_eV": 2.34}, {"dissociative ionisation": "e⁻ + TiH2 → TiH + H⁺ + 2 e⁻", "eV": {"ωB97M-V": 16.2, "PBE0-D3(BJ)": 16.18, "r²SCAN-D4": 16.2, "B2GP-PLYP-D3(BJ)": 16.23, "CCSD(T)": 16.39}, "agreement": "They agree on its sign, and span 0.21 eV (1% of ωB97M-V's).", "of_which_eV": {"zero-point": -0.14, "spin–orbit": 0.0}, "dissociation_energy_of_TiH2⁺_into_these_in_ωB97M-V_eV": 9.3}, {"dissociative attachment": "e⁻ + TiH2 → TiH⁻ + H", "eV": {"ωB97M-V": 2.07, "PBE0-D3(BJ)": 1.98, "r²SCAN-D4": 2.05, "B2GP-PLYP-D3(BJ)": 2.02, "CCSD(T)": 1.96}, "agreement": "They agree on its sign, and span 0.11 eV (5% of ωB97M-V's).", "of_which_eV": {"zero-point": -0.15, "spin–orbit": 0.0}, "dissociation_energy_of_TiH2⁻_into_these_in_ωB97M-V_eV": 2.62}, {"dissociative attachment": "e⁻ + TiH2 → TiH + H⁻", "eV": {"ωB97M-V": 1.99, "PBE0-D3(BJ)": 1.96, "r²SCAN-D4": 1.91, "B2GP-PLYP-D3(BJ)": 2.14, "CCSD(T)": 2.07}, "agreement": "They agree on its sign, and span 0.23 eV (12% of ωB97M-V's).", "of_which_eV": {"zero-point": -0.14, "spin–orbit": 0.0}, "dissociation_energy_of_TiH2⁻_into_these_in_ωB97M-V_eV": 2.53}, {"ion pair": "e⁻ + TiH2 → TiH⁺ + H⁻ + e⁻", "eV": {"ωB97M-V": 8.48, "PBE0-D3(BJ)": 8.66, "r²SCAN-D4": 8.76, "B2GP-PLYP-D3(BJ)": 8.67, "CCSD(T)": 8.63}, "agreement": "They agree on its sign, and span 0.28 eV (3% of ωB97M-V's).", "of_which_eV": {"zero-point": -0.12, "spin–orbit": 0.0}}]}], "notes": ["In ωB97M-V the lowest dissociative ionisation here is e⁻ + TiH2 → TiH⁺ + H + 2 e⁻, at 9.25 eV. It's the lowest in the other methods too.", "In ωB97M-V the lowest dissociative attachment here is e⁻ + TiH2 → TiH + H⁻, at 1.99 eV. Another is lower in B2GP-PLYP-D3(BJ) and CCSD(T)."]}, "structures": [{"species": "TiH2", "spin": "triplet", "⟨S²⟩_in_ωB97M-V": 2.01, "spins_relaxed": ["singlet", "triplet"], "electronic_energies_of_other_low_spins_over_this_one_eV": {"singlet": {"ωB97M-V": 0.36, "PBE0-D3(BJ)": 0.4, "r²SCAN-D4": 0.44, "B2GP-PLYP-D3(BJ)": 0.42, "note": "This is a mixture of spins (⟨S²⟩ is 1.00 in ωB97M-V), so the pure singlet's gap may differ much. It's probably about twice as large."}}, "in_ωB97X-D3(BJ)": {"parts": [{"part": "Ti", "count": 1, "Hirshfeld_charge_e": 0.42, "Hirshfeld_spin": 2.02}, {"part": "H", "count": 2, "distances_Å": {"Ti–H": 1.771}, "Hirshfeld_charge_e": -0.21, "Hirshfeld_spin": -0.01}], "angles_degrees": {"H–Ti–H": [125]}, "zero_point_energy_eV": 0.23, "harmonic_wavenumbers_cm⁻¹": "534 1578 1594", "atoms_Å": "Ti 0.000 0.000 0.000; H 1.698 0.494 0.098; H -1.253 0.811 -0.954"}}, {"species": "TiH2⁺", "spin": "quartet", "⟨S²⟩_in_ωB97M-V": 3.75, "spins_relaxed": ["doublet", "quartet"], "starts_relaxed": {"by the learned potential": 22, "by DFT": 14}, "in_ωB97X-D3(BJ)": {"parts": [{"part": "Ti", "count": 1, "Hirshfeld_charge_e": 0.85, "Hirshfeld_spin": 2.9}, {"part": "H", "count": 2, "distances_Å": {"Ti–H": 2.123}, "Hirshfeld_charge_e": 0.07, "Hirshfeld_spin": 0.05}], "angles_degrees": {"H–Ti–H": [21]}, "zero_point_energy_eV": 0.385, "harmonic_wavenumbers_cm⁻¹": "969 1231 4016", "atoms_Å": "Ti 0.000 0.000 0.000; H 0.799 1.679 -1.024; H 0.065 1.716 -1.249"}}, {"species": "TiH2⁻", "spin": "quartet", "⟨S²⟩_in_ωB97M-V": 3.76, "spins_relaxed": ["doublet", "quartet"], "electronic_energies_of_other_low_spins_over_this_one_eV": {"doublet": {"ωB97M-V": 0.05, "PBE0-D3(BJ)": 0.13, "r²SCAN-D4": 0.14, "B2GP-PLYP-D3(BJ)": 0.07, "note": "This is a mixture of spins (⟨S²⟩ is 1.34 in ωB97M-V), so the pure doublet's gap may differ much."}}, "starts_relaxed": {"by the learned potential": 36, "by DFT": 14}, "in_ωB97X-D3(BJ)": {"parts": [{"part": "Ti", "count": 1, "Hirshfeld_charge_e": -0.41, "Hirshfeld_spin": 2.92}, {"part": "H", "count": 2, "distances_Å": {"Ti–H": 1.873}, "Hirshfeld_charge_e": -0.29, "Hirshfeld_spin": 0.04}], "angles_degrees": {"H–Ti–H": [117]}, "zero_point_energy_eV": 0.186, "harmonic_wavenumbers_cm⁻¹": "451 1233 1320", "atoms_Å": "Ti 0.000 0.000 0.000; H 1.564 1.024 0.125; H 0.191 -1.858 0.134"}}], "notes_on_the_results": {"doubts": ["The doublet of TiH2⁻ lies too close to its quartet to be sure of its spin.", "In ωB97M-V, TiH2⁻ at the neutral's structure is a mixture of spins (⟨S²⟩ is 1.26, against 0.75 for a pure doublet), and no energy is corrected for that.", "The lowest state of TiH2 at the anion's structure differs from the anion's by more than one electron's orbital, so a spectrum's first strong band may be another's."]}, "run_times": ["ωB97X-D3(BJ) relaxations of a neutral species, with its vibrations, and its single points in four functionals and with spin–orbit coupling, and its ions at that structure, its Hartree–Fock orbitals and its dipole in small fields, in PySCF, 3 runs (1 to 3 atoms): 6 to 298 s each on 4 vCPUs (AMD EPYC).", "CCSD(T) in a quadruple-zeta basis, in PySCF, 9 runs (1 to 3 atoms): 4 to 42 s each on 4 vCPUs (AMD EPYC, Intel Xeon).", "search over the ions' shapes, conformers and spins, with the learned potential OrbMol-v2 (3 atoms): 22 s on 4 vCPUs (Intel Xeon).", "ωB97X-D3(BJ) relaxations of a cation, with its vibrations, and its single points in four functionals and with spin–orbit coupling, in PySCF, 3 runs (1 to 3 atoms): 4 to 124 s each on 4 vCPUs (AMD EPYC, Intel Xeon).", "ωB97X-D3(BJ) relaxations of an anion, with its vibrations, and its single points in four functionals and with spin–orbit coupling, in PySCF, 3 runs (1 to 3 atoms): 4 to 183 s each on 4 vCPUs (AMD EPYC)."]}